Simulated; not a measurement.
{"formula": "LiRhSe2", "space_group": "P-3m1", "property": "effective masses", "method": {"name": "r²SCAN without spin–orbit coupling or phonons, as the bare bands' conductivity masses, averaged over each edge's carriers at 300 K", "program": "The DFT code and BoltzTraP2 26.3.1", "known_error": "We have no test on the edges of a gap that may lie between d levels, whose masses depend strongly on the functional."}, "notes": ["A carrier's mass is the harmonic mean over directions.", "The distance to the next band is the least at one k-point, among the states within 0.1 eV of the edge.", "Coordinates of k are in the reciprocal axes of the conventional cell."], "caution": "Some of these results are doubtful; see the notes after them.", "values": {"electron_mass_mₑ": 0.51, "electron_masses_by_direction_mₑ": {"in the ab plane": 0.48, "along c": 0.59}, "electron_density_of_states_mass_mₑ": 3.2, "effective_density_of_conduction_states_at_300_K_per_cm3": 1.4e+20, "conduction_bottom_at": "near k = (0.29, 0.29, 0)", "distance_to_the_next_conduction_band_eV": 0.0, "hole_mass_mₑ": 1.1, "hole_masses_by_direction_mₑ": {"in the ab plane": 0.87, "along c": 2.0}, "hole_density_of_states_mass_mₑ": 4.7, "effective_density_of_valence_states_at_300_K_per_cm3": 2.6e+20, "valence_top_at": "near k = (0.18, 0.01, 0.23)", "distance_to_the_next_valence_band_eV": 0.42}, "structure": {"cell": {"a": 3.756, "c": 5.902}, "sites": [["Li", "1a", 0, 0, 0], ["Rh", "1b", 0, 0, 0.5], ["Se", "2d", "1/3", "2/3", 0.284]], "relaxed_in": "r²SCAN", "starting_structure": "a calculated one from the Open Quantum Materials Database"}, "ground_state": {"method": "r²SCAN", "program": "dft", "energy_above_hull_meV_per_atom": 0, "magnetic_order": "none"}, "notes_on_the_results": {"notes": ["HSE06 puts the valence top near k = (0.08, 0.08, 0), so the holes' masses may differ from these.", "The remaining notes are on the crystal's structure and ground state.", "At its size, the gap in r²SCAN is typically 20 to 40% too narrow, by our tests, and can be under half the real one."]}, "run_times": {"this_property": ["r²SCAN single point with band energies, 6 runs (4 atoms, 384 k-points): from 4 s (bands at 1 k-point) to 7 s (bands at 320 k-points) on 4 vCPUs (Intel Xeon), summing to 35 s.", "BoltzTraP2, band interpolation and Boltzmann transport (4 atoms, 4 bands, 591 irreducible k-points): 11 s on 4 vCPUs (AMD EPYC).", "Together these used 3.1 vCPU-minutes."]}}